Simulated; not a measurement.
{"formula": "Pu2TiF8", "space_group": "C2/m", "property": "band gap", "method": {"name": "HSE06, without phonons or spin–orbit coupling", "program": "dft", "known_error": "We have no test on such magnets, and in our tests on four magnetic dioxides of actinides HSE06 missed the measured gap by 0.3 eV on average."}, "notes": ["Whether the gap is direct is judged in the zone of the magnetic cell, which is twice as large as the crystal's primitive cell and folds its bands.", "HSE06 can hold up moments and open a false gap in a compound that is really a metal, as many with one d electron or a mixed valence are.", "Spin–orbit coupling, which is left out, splits a partly filled f shell, and may change this gap markedly.", "The remaining notes are on the crystal's structure and ground state.", "A partly filled 5f shell has several states in r²SCAN, and a calculation can end in one that is up to 0.1 eV per atom above the lowest, with another gap and another ranking of the magnetic orders.", "r²SCAN puts the filled 5f levels of plutonium too high and the empty ones too low, so the real gap may be much wider than r²SCAN's, as it was by 1.5 to 2 eV in our tests of three dioxides.", "r²SCAN+U can choose the wrong magnetic order, or give one to a crystal that really has none."], "caution": "The crystal's structure or ground state is in some doubt; see the notes after the results.", "values": {"band_gap_eV": 0.46, "gap_type": "direct", "least_direct_gap_eV": 0.46, "band_gap_with_spin_orbit_eV": null, "sizes_of_the_largest_moments_within_atomic_spheres_μB": {"Pu": 4.49, "Ti": 1.17}}, "structure": {"cell": {"a": 10.099, "b": 7.428, "c": 4.715, "beta": 108.85}, "sites": [["Pu", "4i", 0.3289, 0, 0.6337], ["Ti", "2a", 0, 0, 0], ["F", "4i", 0.1309, 0, 0.7712], ["F", "4i", 0.4174, 0, 0.1937], ["F", "8j", 0.143, 0.1865, 0.2723]], "relaxed_in": "r²SCAN+U (U = 1.4 eV on Ti)", "starting_structure": "a calculated one from the Alexandria database"}, "ground_state": {"method": "r²SCAN+U", "program": "dft", "energy_above_hull_meV_per_atom": 95, "band_gap_eV": 0.14, "band_gap_with_spin_orbit_eV": 0.17, "magnetic_order": "antiferromagnetic"}, "notes_on_the_results": {"notes": ["HSE06 with spin–orbit coupling isn't set up here for magnets. The change that the coupling makes in r²SCAN+U would leave a gap of 0.49 eV, but what it does to this partly filled shell there needn't hold in HSE06.", "The remaining notes are on the crystal's structure and ground state.", "The ground state's moments on plutonium are the spins alone, without the orbital moments that spin–orbit coupling brings. The real moments on plutonium, and their order, may be quite different, or they may vanish."]}, "run_times": {"this_property": ["HSE06 single point with band energies, 3 runs (22 atoms, 30 k-points, spin-polarised): from 17 min (bands at 7 k-points) to 60 min (bands at 16 k-points) on 16 vCPUs, summing to 1.9 h.", "PBEsol+U single point, 2 runs (22 atoms, 9 k-points, spin-polarised): 5 to 47 s each on 4 vCPUs.", "PBEsol+U search for the lowest filling of the orbitals (22 atoms, 9 k-points, spin-polarised, light settings): 83 s on 4 vCPUs (AMD EPYC).", "Together these used 31 vCPU-hours."]}}